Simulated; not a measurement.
{"material": "amorphous HfO₂ on GaAs", "family": "amorphous insulators on silicon, germanium and other cubic channels", "design": {"channel": "GaAs", "host": "Hf", "guest": null, "share": 0.3, "nitrogen": 0}, "what": "one periodic stack of amorphous HfO₂ and GaAs(001), with two interfaces", "formula": "Ga48Hf42As40O96", "method": "A stack is periodic, with two abrupt interfaces on GaAs(001), and has no native oxide, interlayer, hydrogen or fixed charge. Both of the channel's faces end in Ga. The insulator has just enough extra anions to take the electrons of the faces' cut bonds. The insulator was melted and quenched between the faces by the learned potential PET-MAD, with every mass set to 25 u, under restraints that keep the channel whole, its back bonds free of anions, the anions apart and the film unpolarised. Then r²SCAN relaxed it for up to about eight steps at one k-point, with the channel's inner planes held, and lined up the two sides by the potentials at their atoms. The insulator's edges are medians over 6 cells of the glass alone, which PET-MAD quenched and r²SCAN relaxed. They are from PBE0 with 1/ε∞ of exact exchange, in one snapshot of PET-MAD's zero-point and 300 K vibrations. The channel's edges are HSE06's at r²SCAN's lattice, with the valence edge raised as spin–orbit coupling raises r²SCAN's. The code is our DFT code, but for the channel's lattice and spin–orbit shift and the glass's ε∞, which are VASP's.", "check_against_measurements": {"summary": "This method failed its check, against internal photoemission from one group on 12 channels and photoemission from seven groups on silicon. Between channels, a change in the insulator's conduction edge over the channel's valence edge was 0.68 eV off (root mean square), where 0.5 was allowed and predicting no change gives 0.70. A change of insulator was 0.69 eV off for electrons, against 0.64, and 0.87 for holes, against 0.92. Without silica, both were about twice as far off as predicting no change. Against internal photoemission, the conduction edges of insulators other than silica lay 0.5 eV too low on silicon, on average, and 0.5 eV too high on germanium. Barriers for holes were 0.7 eV too high on average, and Al₂O₃'s and HfO₂'s on silicon 0.9 to 2.3 eV too high. Nine of the alloy channels weren't compared, SiGe among them. The channel's gap, which the barrier for electrons subtracts, is unchecked, as are the density, the permittivity and the bonds.", "properties": {}}, "caveats": ["The potential feels no long-range field, and it sets where the ions near the interface end up, and so the interface's dipole. Melting eight pairs again in r²SCAN moved their mean barriers by up to 0.7 eV, and the standard errors leave that out.", "A stack has a gap if r²SCAN gives it over 0.3 eV at its one k-point. The others are averaged in, and the mean is unsound if they are the majority.", "By our own rule, a cell is partly crystallised if its cations' strongest Bragg peak is over half a perfect crystal's. Glassy ones have 0.15 to 0.4 of it, and some lie between.", "The hybrid's gaps of these glasses can miss those of real films by about 2 eV either way. Silica's is 9.9 eV against a measured 8.9 (Afanas'ev and Stesmans, 2000)."], "this_stack": {"electron_barrier_ev": 2.1, "hole_barrier_ev": 2.901, "r2scan_gap_at_one_k_point_ev": 1.817}, "mean_of_all_stacks": {"electron_barrier_ev": 2.2, "hole_barrier_ev": 2.8, "percent_with_a_gap": 100.0}, "partly_crystallised": false, "strongest_bragg_peak_of_the_cations": 0.19, "mean_atom_of_the_channel_faces": {"bonds_to_insulator_anions": 2.062, "bonds_to_insulator_cations": 0.0, "bonds_along_the_face": 0.0, "share_with_under_four_bonds": 0.0}, "largest_force_left_ev_angstrom": 0.084, "quench_ps": 14.1, "structure_from_learned_potential": {"lattice_angstrom": [[11.336, 0.0, 0.0], [0.0, 11.336, 0.0], [0.0, 0.0, 30.719]], "sites_fractional": [["Ga", 0.9816, 0.9894, 0.4677], ["Ga", 0.2839, 0.2751, 0.4624], ["Ga", 0.0011, 0.4983, 0.4511], ["Ga", 0.2936, 0.778, 0.468], ["Ga", 0.5, 0.988, 0.459], ["Ga", 0.7868, 0.2687, 0.4629], ["Ga", 0.5055, 0.4816, 0.4645], ["Ga", 0.7755, 0.754, 0.457], ["As", 0.1369, 0.3711, 0.4138], ["As", 0.3787, 0.1252, 0.4165], ["As", 0.1352, 0.8811, 0.4233], ["As", 0.3861, 0.626, 0.4205], ["As", 0.6356, 0.3694, 0.4179], ["As", 0.8819, 0.1231, 0.4165], ["As", 0.6326, 0.8706, 0.4152], ["As", 0.8779, 0.6247, 0.4086], ["Ga", 0.0055, 0.2499, 0.3691], ["Ga", 0.2491, 0.0036, 0.3711], ["Ga", 0.0101, 0.7578, 0.3704], ["Ga", 0.2544, 0.5053, 0.3702], ["Ga", 0.5025, 0.2491, 0.3701], ["Ga", 0.7518, 0.0023, 0.3692], ["Ga", 0.5027, 0.7483, 0.3699], ["Ga", 0.7473, 0.4984, 0.3679], ["As", 0.125, 0.125, 0.3229], ["As", 0.375, 0.375, 0.3229], ["As", 0.125, 0.625, 0.3229], ["As", 0.375, 0.875, 0.3229], ["As", 0.625, 0.125, 0.3229], ["As", 0.875, 0.375, 0.3229], ["As", 0.625, 0.625, 0.3229], ["As", 0.875, 0.875, 0.3229], ["Ga", 0.0, 0.0, 0.2768], ["Ga", 0.25, 0.25, 0.2768], ["Ga", 0.0, 0.5, 0.2768], ["Ga", 0.25, 0.75, 0.2768], ["Ga", 0.5, 0.0, 0.2768], ["Ga", 0.75, 0.25, 0.2768], ["Ga", 0.5, 0.5, 0.2768], ["Ga", 0.75, 0.75, 0.2768], ["As", 0.125, 0.375, 0.2306], ["As", 0.375, 0.125, 0.2306], ["As", 0.125, 0.875, 0.2306], ["As", 0.375, 0.625, 0.2306], ["As", 0.625, 0.375, 0.2306], ["As", 0.875, 0.125, 0.2306], ["As", 0.625, 0.875, 0.2306], ["As", 0.875, 0.625, 0.2306], ["Ga", 0.0, 0.25, 0.1845], ["Ga", 0.25, 0.0, 0.1845], ["Ga", 0.0, 0.75, 0.1845], ["Ga", 0.25, 0.5, 0.1845], ["Ga", 0.5, 0.25, 0.1845], ["Ga", 0.75, 0.0, 0.1845], ["Ga", 0.5, 0.75, 0.1845], ["Ga", 0.75, 0.5, 0.1845], ["As", 0.125, 0.125, 0.1384], ["As", 0.375, 0.375, 0.1384], ["As", 0.125, 0.625, 0.1384], ["As", 0.375, 0.875, 0.1384], ["As", 0.625, 0.125, 0.1384], ["As", 0.875, 0.375, 0.1384], ["As", 0.625, 0.625, 0.1384], ["As", 0.875, 0.875, 0.1384], ["Ga", 0.9942, 0.0033, 0.0895], ["Ga", 0.2441, 0.2519, 0.0914], ["Ga", 0.9992, 0.4915, 0.0923], ["Ga", 0.2515, 0.7561, 0.0917], ["Ga", 0.4997, 0.0018, 0.0905], ["Ga", 0.7559, 0.2437, 0.091], ["Ga", 0.4954, 0.5045, 0.0948], ["Ga", 0.7512, 0.7514, 0.0914], ["As", 0.111, 0.3612, 0.043], ["As", 0.3747, 0.1388, 0.0431], ["As", 0.1322, 0.8787, 0.0423], ["As", 0.3814, 0.6321, 0.0479], ["As", 0.6141, 0.38, 0.0478], ["As", 0.8855, 0.1375, 0.0418], ["As", 0.6264, 0.8783, 0.0435], ["As", 0.8728, 0.6135, 0.0481], ["Ga", 0.0481, 0.2461, 0.97], ["Ga", 0.246, 0.0255, 0.9955], ["Ga", 0.0208, 0.7189, 0.0066], ["Ga", 0.2369, 0.5102, 0.0114], ["Ga", 0.4555, 0.3127, 0.0007], ["Ga", 0.7354, 0.029, 0.002], ["Ga", 0.525, 0.7338, 0.9979], ["Ga", 0.7188, 0.517, 0.0022], ["O", 0.4787, 0.291, 0.9404], ["O", 0.182, 0.464, 0.7029], ["Hf", 0.4286, 0.4113, 0.5566], ["Hf", 0.4413, 0.8238, 0.8967], ["O", 0.619, 0.669, 0.7947], ["Hf", 0.3112, 0.1168, 0.6175], ["Hf", 0.754, 0.7087, 0.6674], ["O", 0.2582, 0.4732, 0.5502], ["O", 0.3016, 0.6606, 0.6809], ["Hf", 0.5415, 0.1044, 0.5566], ["Hf", 0.4094, 0.8356, 0.5612], ["Hf", 0.8984, 0.0072, 0.6901], ["O", 0.1732, 0.2583, 0.7618], ["Hf", 0.155, 0.3171, 0.5621], ["O", 0.3961, 0.5406, 0.7971], ["Hf", 0.5405, 0.7855, 0.7493], ["Hf", 0.4965, 0.1056, 0.9243], ["O", 0.6872, 0.2124, 0.7819], ["O", 0.1694, 0.5167, 0.7788], ["O", 0.2401, 0.2289, 0.6741], ["O", 0.7887, 0.3087, 0.8683], ["O", 0.5748, 0.9119, 0.5682], ["O", 0.0807, 0.9117, 0.9002], ["O", 0.3407, 0.006, 0.9435], ["O", 0.6075, 0.798, 0.6503], ["O", 0.89, 0.8535, 0.4838], ["Hf", 0.2819, 0.2253, 0.8169], ["O", 0.9731, 0.269, 0.5796], ["O", 0.028, 0.7118, 0.5653], ["O", 0.3497, 0.7701, 0.76], ["Hf", 0.2143, 0.0992, 0.7226], ["Hf", 0.2429, 0.5687, 0.8393], ["O", 0.6879, 0.5193, 0.8645], ["O", 0.4056, 0.412, 0.7122], ["O", 0.7614, 0.2883, 0.6174], ["O", 0.4676, 0.8952, 0.705], ["O", 0.9038, 0.2315, 0.9443], ["Hf", 0.0446, 0.2336, 0.6484], ["Hf", 0.9987, 0.7397, 0.8318], ["O", 0.5893, 0.7155, 0.888], ["O", 0.8199, 0.5658, 0.6986], ["O", 0.669, 0.4402, 0.7761], ["O", 0.5028, 0.6348, 0.7114], ["O", 0.6955, 0.4506, 0.9465], ["O", 0.249, 0.5366, 0.9057], ["O", 0.8714, 0.0477, 0.866], ["Hf", 0.5262, 0.5944, 0.8422], ["O", 0.8963, 0.6916, 0.7869], ["O", 0.1829, 0.9152, 0.7313], ["O", 0.7662, 0.7442, 0.5949], ["O", 0.3317, 0.1852, 0.8842], ["O", 0.7573, 0.6854, 0.5142], ["Hf", 0.6221, 0.369, 0.8976], ["O", 0.8501, 0.0254, 0.754], ["O", 0.9045, 0.4591, 0.7743], ["O", 0.6938, 0.0915, 0.5935], ["O", 0.3235, 0.2944, 0.5952], ["Hf", 0.8038, 0.3315, 0.8048], ["Hf", 0.2379, 0.8822, 0.7958], ["O", 0.0589, 0.5879, 0.8621], ["O", 0.1464, 0.1528, 0.5991], ["O", 0.9298, 0.7821, 0.9646], ["O", 0.1198, 0.6019, 0.9798], ["O", 0.126, 0.3544, 0.9319], ["O", 0.6587, 0.3508, 0.6881], ["O", 0.8105, 0.9972, 0.9476], ["Hf", 0.874, 0.1171, 0.5667], ["O", 0.6507, 0.5727, 0.6355], ["O", 0.4894, 0.1445, 0.6278], ["O", 0.434, 0.2722, 0.792], ["O", 0.6171, 0.1911, 0.886], ["O", 0.3955, 0.3779, 0.4881], ["Hf", 0.6398, 0.1925, 0.6531], ["Hf", 0.6981, 0.9161, 0.6134], ["O", 0.8055, 0.5021, 0.5848], ["O", 0.0968, 0.6111, 0.4769], ["O", 0.275, 0.7352, 0.5284], ["Hf", 0.2875, 0.3966, 0.6555], ["O", 0.4691, 0.4446, 0.8786], ["O", 0.6601, 0.6564, 0.9738], ["O", 0.2872, 0.062, 0.7815], ["O", 0.5352, 0.2777, 0.5571], ["O", 0.9456, 0.2347, 0.7908], ["O", 0.9419, 0.3509, 0.6836], ["Hf", 0.4704, 0.6562, 0.6456], ["O", 0.3793, 0.6889, 0.8577], ["O", 0.2448, 0.3797, 0.8469], ["O", 0.7199, 0.0426, 0.6797], ["O", 0.2023, 0.2343, 0.5098], ["O", 0.4239, 0.7756, 0.956], ["O", 0.58, 0.082, 0.4961], ["O", 0.5638, 0.509, 0.5235], ["Hf", 0.1451, 0.6072, 0.5364], ["O", 0.3645, 0.8068, 0.6242], ["O", 0.7919, 0.2349, 0.5234], ["Hf", 0.768, 0.5974, 0.7625], ["Hf", 0.317, 0.3698, 0.9106], ["O", 0.7137, 0.7511, 0.728], ["Hf", 0.7881, 0.4261, 0.6549], ["O", 0.8599, 0.7579, 0.878], ["Hf", 0.7855, 0.1502, 0.9111], ["O", 0.3746, 0.0214, 0.5664], ["O", 0.1404, 0.1112, 0.9583], ["Hf", 0.0664, 0.3996, 0.7486], ["O", 0.8469, 0.939, 0.5752], ["Hf", 0.6645, 0.6095, 0.5657], ["Hf", 0.9175, 0.8875, 0.9173], ["O", 0.2778, 0.0106, 0.6674], ["Hf", 0.0676, 0.5213, 0.9231], ["O", 0.302, 0.9225, 0.8589], ["Hf", 0.6682, 0.0614, 0.7498], ["O", 0.5434, 0.964, 0.894], ["O", 0.1242, 0.1223, 0.8452], ["O", 0.9779, 0.0607, 0.5203], ["O", 0.6365, 0.1204, 0.9657], ["O", 0.5924, 0.9356, 0.7799], ["Hf", 0.5434, 0.3283, 0.747], ["O", 0.1287, 0.3859, 0.6259], ["O", 0.3339, 0.4114, 0.9782], ["O", 0.879, 0.4083, 0.4791], ["O", 0.0469, 0.1105, 0.7024], ["O", 0.5535, 0.1686, 0.7153], ["O", 0.9195, 0.1032, 0.6348], ["Hf", 0.3123, 0.843, 0.6912], ["Hf", 0.8861, 0.7888, 0.5462], ["Hf", 0.8779, 0.3872, 0.5454], ["O", 0.0484, 0.9101, 0.8073], ["O", 0.4144, 0.8759, 0.4909], ["O", 0.4147, 0.4952, 0.6205], ["Hf", 0.9718, 0.0719, 0.8145], ["O", 0.0392, 0.4535, 0.5407], ["O", 0.8601, 0.854, 0.6628], ["O", 0.1726, 0.7268, 0.8158], ["Hf", 0.3239, 0.5601, 0.7371], ["Hf", 0.2055, 0.0374, 0.8965], ["O", 0.5084, 0.6876, 0.5764], ["O", 0.8977, 0.5529, 0.9295], ["Hf", 0.7448, 0.6265, 0.9131]]}, "structure_after_r2scan": {"lattice_angstrom": [[11.336, 0.0, 0.0], [0.0, 11.336, 0.0], [0.0, 0.0, 30.719]], "sites_fractional": [["Ga", 0.9846, 0.984, 0.4642], ["Ga", 0.2745, 0.2726, 0.4649], ["Ga", 0.9996, 0.5009, 0.4483], ["Ga", 0.2925, 0.7797, 0.4671], ["Ga", 0.4972, 0.9964, 0.4593], ["Ga", 0.7847, 0.2661, 0.4601], ["Ga", 0.4951, 0.4761, 0.4644], ["Ga", 0.7743, 0.7543, 0.4534], ["As", 0.136, 0.3707, 0.4137], ["As", 0.3722, 0.1269, 0.4166], ["As", 0.1363, 0.8774, 0.4215], ["As", 0.3828, 0.6244, 0.4206], ["As", 0.6307, 0.3687, 0.4177], ["As", 0.8818, 0.1208, 0.4149], ["As", 0.629, 0.8744, 0.4157], ["As", 0.8756, 0.6248, 0.4057], ["Ga", 0.0048, 0.2498, 0.3687], ["Ga", 0.2489, 0.0025, 0.3703], ["Ga", 0.0104, 0.758, 0.3692], ["Ga", 0.2538, 0.5047, 0.3699], ["Ga", 0.4997, 0.2476, 0.3701], ["Ga", 0.7504, 0.0012, 0.3687], ["Ga", 0.5017, 0.7479, 0.3702], ["Ga", 0.744, 0.4954, 0.3673], ["As", 0.125, 0.125, 0.3229], ["As", 0.375, 0.375, 0.3229], ["As", 0.125, 0.625, 0.3229], ["As", 0.375, 0.875, 0.3229], ["As", 0.625, 0.125, 0.3229], ["As", 0.875, 0.375, 0.3229], ["As", 0.625, 0.625, 0.3229], ["As", 0.875, 0.875, 0.3229], ["Ga", 0.0, 0.0, 0.2768], ["Ga", 0.25, 0.25, 0.2768], ["Ga", 0.0, 0.5, 0.2768], ["Ga", 0.25, 0.75, 0.2768], ["Ga", 0.5, 0.0, 0.2768], ["Ga", 0.75, 0.25, 0.2768], ["Ga", 0.5, 0.5, 0.2768], ["Ga", 0.75, 0.75, 0.2768], ["As", 0.125, 0.375, 0.2306], ["As", 0.375, 0.125, 0.2306], ["As", 0.125, 0.875, 0.2306], ["As", 0.375, 0.625, 0.2306], ["As", 0.625, 0.375, 0.2306], ["As", 0.875, 0.125, 0.2306], ["As", 0.625, 0.875, 0.2306], ["As", 0.875, 0.625, 0.2306], ["Ga", 0.0, 0.25, 0.1845], ["Ga", 0.25, 0.0, 0.1845], ["Ga", 0.0, 0.75, 0.1845], ["Ga", 0.25, 0.5, 0.1845], ["Ga", 0.5, 0.25, 0.1845], ["Ga", 0.75, 0.0, 0.1845], ["Ga", 0.5, 0.75, 0.1845], ["Ga", 0.75, 0.5, 0.1845], ["As", 0.125, 0.125, 0.1384], ["As", 0.375, 0.375, 0.1384], ["As", 0.125, 0.625, 0.1384], ["As", 0.375, 0.875, 0.1384], ["As", 0.625, 0.125, 0.1384], ["As", 0.875, 0.375, 0.1384], ["As", 0.625, 0.625, 0.1384], ["As", 0.875, 0.875, 0.1384], ["Ga", 0.9927, 0.0047, 0.089], ["Ga", 0.243, 0.2523, 0.092], ["Ga", 0.9977, 0.4931, 0.0926], ["Ga", 0.2528, 0.7552, 0.0925], ["Ga", 0.4985, 0.0025, 0.0901], ["Ga", 0.7541, 0.2459, 0.0901], ["Ga", 0.497, 0.5025, 0.0942], ["Ga", 0.7501, 0.7513, 0.0924], ["As", 0.1098, 0.3628, 0.044], ["As", 0.3693, 0.1383, 0.0436], ["As", 0.1342, 0.8804, 0.0443], ["As", 0.3814, 0.6319, 0.0481], ["As", 0.6152, 0.38, 0.0458], ["As", 0.8799, 0.1361, 0.0395], ["As", 0.6282, 0.8762, 0.0452], ["As", 0.8709, 0.6157, 0.0485], ["Ga", 0.0458, 0.2449, 0.9735], ["Ga", 0.241, 0.0233, 0.9951], ["Ga", 0.0198, 0.7245, 0.0097], ["Ga", 0.2361, 0.5115, 0.0119], ["Ga", 0.4509, 0.3086, 0.001], ["Ga", 0.7189, 0.0324, 0.0009], ["Ga", 0.524, 0.7367, 0.9994], ["Ga", 0.7211, 0.5221, 0.0009], ["O", 0.4689, 0.2877, 0.9399], ["O", 0.1803, 0.4625, 0.7068], ["Hf", 0.4225, 0.4136, 0.5585], ["Hf", 0.4314, 0.8262, 0.898], ["O", 0.603, 0.668, 0.7927], ["Hf", 0.3052, 0.123, 0.6185], ["Hf", 0.7174, 0.7219, 0.6715], ["O", 0.2515, 0.4778, 0.5511], ["O", 0.3121, 0.6635, 0.684], ["Hf", 0.5391, 0.1141, 0.5577], ["Hf", 0.4031, 0.8494, 0.5591], ["Hf", 0.8978, 0.0033, 0.6868], ["O", 0.1673, 0.2542, 0.7622], ["Hf", 0.1478, 0.323, 0.5655], ["O", 0.3817, 0.5434, 0.799], ["Hf", 0.5365, 0.7972, 0.7497], ["Hf", 0.4873, 0.1, 0.9276], ["O", 0.6908, 0.2137, 0.7852], ["O", 0.1541, 0.5252, 0.7816], ["O", 0.2893, 0.2288, 0.6794], ["O", 0.7798, 0.3198, 0.8668], ["O", 0.5706, 0.925, 0.5638], ["O", 0.0613, 0.9086, 0.8948], ["O", 0.328, 0.9994, 0.9422], ["O", 0.5957, 0.8206, 0.6425], ["O", 0.8912, 0.8501, 0.48], ["Hf", 0.2763, 0.2262, 0.8167], ["O", 0.9639, 0.2708, 0.5767], ["O", 0.0245, 0.7158, 0.5652], ["O", 0.3495, 0.7694, 0.761], ["Hf", 0.2096, 0.1056, 0.7202], ["Hf", 0.2291, 0.5727, 0.842], ["O", 0.6778, 0.5214, 0.8633], ["O", 0.4041, 0.437, 0.7151], ["O", 0.8047, 0.2871, 0.6394], ["O", 0.4578, 0.9033, 0.7051], ["O", 0.9076, 0.2433, 0.9432], ["Hf", 0.9989, 0.2478, 0.6474], ["Hf", 0.9956, 0.7583, 0.8375], ["O", 0.5786, 0.7168, 0.8881], ["O", 0.793, 0.5671, 0.6963], ["O", 0.6613, 0.4433, 0.7708], ["O", 0.5468, 0.6694, 0.6999], ["O", 0.6834, 0.4543, 0.9462], ["O", 0.2392, 0.5346, 0.9075], ["O", 0.8768, 0.0549, 0.8597], ["Hf", 0.5134, 0.5952, 0.843], ["O", 0.8825, 0.7024, 0.7963], ["O", 0.1782, 0.9158, 0.7301], ["O", 0.7592, 0.7449, 0.5895], ["O", 0.321, 0.1838, 0.8842], ["O", 0.7557, 0.6784, 0.5094], ["Hf", 0.6132, 0.3691, 0.899], ["O", 0.8589, 0.0342, 0.753], ["O", 0.8925, 0.4764, 0.776], ["O", 0.6981, 0.1034, 0.5931], ["O", 0.3185, 0.2984, 0.5954], ["Hf", 0.7951, 0.345, 0.8036], ["Hf", 0.2327, 0.8849, 0.7941], ["O", 0.0517, 0.6045, 0.8679], ["O", 0.1376, 0.1658, 0.6061], ["O", 0.9324, 0.8115, 0.9721], ["O", 0.1152, 0.6061, 0.9815], ["O", 0.1215, 0.3557, 0.9349], ["O", 0.6114, 0.3657, 0.6748], ["O", 0.7889, 0.019, 0.9436], ["Hf", 0.8826, 0.1112, 0.5609], ["O", 0.6331, 0.5847, 0.6291], ["O", 0.4898, 0.134, 0.6283], ["O", 0.4284, 0.2766, 0.7901], ["O", 0.6308, 0.1888, 0.8999], ["O", 0.3917, 0.3686, 0.4902], ["Hf", 0.6367, 0.1946, 0.6534], ["Hf", 0.7018, 0.9213, 0.6074], ["O", 0.7721, 0.4826, 0.5804], ["O", 0.0894, 0.612, 0.4771], ["O", 0.2688, 0.7425, 0.527], ["Hf", 0.283, 0.397, 0.6593], ["O", 0.4606, 0.4442, 0.8789], ["O", 0.6609, 0.663, 0.9738], ["O", 0.2822, 0.0632, 0.7798], ["O", 0.543, 0.2901, 0.5656], ["O", 0.9457, 0.2561, 0.7917], ["O", 0.9664, 0.3493, 0.6989], ["Hf", 0.4595, 0.6648, 0.6408], ["O", 0.3672, 0.6893, 0.8602], ["O", 0.2363, 0.3804, 0.8469], ["O", 0.7269, 0.0554, 0.6825], ["O", 0.1898, 0.2399, 0.5126], ["O", 0.4227, 0.7804, 0.9578], ["O", 0.568, 0.0995, 0.4958], ["O", 0.5491, 0.5146, 0.5215], ["Hf", 0.1417, 0.6124, 0.536], ["O", 0.3517, 0.8109, 0.622], ["O", 0.7944, 0.2312, 0.5207], ["Hf", 0.7628, 0.6111, 0.7644], ["Hf", 0.3072, 0.3684, 0.9113], ["O", 0.723, 0.7719, 0.733], ["Hf", 0.7447, 0.4504, 0.6503], ["O", 0.847, 0.7656, 0.8847], ["Hf", 0.8057, 0.1656, 0.903], ["O", 0.3685, 0.0326, 0.5654], ["O", 0.1305, 0.1056, 0.9585], ["Hf", 0.0506, 0.3938, 0.7524], ["O", 0.8375, 0.9387, 0.5638], ["Hf", 0.6535, 0.6172, 0.5606], ["Hf", 0.9038, 0.8971, 0.9216], ["O", 0.2611, 0.0093, 0.6643], ["Hf", 0.0585, 0.5237, 0.9268], ["O", 0.291, 0.9237, 0.8585], ["Hf", 0.6768, 0.0696, 0.7504], ["O", 0.5313, 0.9659, 0.8921], ["O", 0.1209, 0.1269, 0.8439], ["O", 0.9903, 0.0582, 0.5164], ["O", 0.5764, 0.0895, 0.9811], ["O", 0.593, 0.9444, 0.7783], ["Hf", 0.531, 0.3384, 0.7446], ["O", 0.1202, 0.3816, 0.631], ["O", 0.3314, 0.4117, 0.9789], ["O", 0.8786, 0.4069, 0.4756], ["O", 0.0429, 0.1167, 0.6972], ["O", 0.5639, 0.1786, 0.7156], ["O", 0.918, 0.0823, 0.6289], ["Hf", 0.3062, 0.8485, 0.6891], ["Hf", 0.882, 0.7823, 0.5422], ["Hf", 0.8736, 0.3896, 0.541], ["O", 0.0474, 0.9186, 0.8047], ["O", 0.4104, 0.8816, 0.4895], ["O", 0.4032, 0.5008, 0.6206], ["Hf", 0.9737, 0.0813, 0.8084], ["O", 0.0297, 0.4632, 0.5444], ["O", 0.8378, 0.8564, 0.659], ["O", 0.1638, 0.7326, 0.8165], ["Hf", 0.2982, 0.565, 0.7418], ["Hf", 0.1945, 0.0363, 0.895], ["O", 0.4992, 0.6988, 0.5727], ["O", 0.8884, 0.5616, 0.9346], ["Hf", 0.7348, 0.6307, 0.9121]]}, "definitions": "The barrier for holes is the channel's valence edge less the insulator's, and that for electrons is the insulator's conduction edge less the channel's. By our own rule, the glass's valence edge passes over one filled level for every 20 anions, which in oxides usually puts it 0.2 to 0.7 eV under the highest, and with nitrogen can put it further. Its conduction edge passes over up to as many empty levels that are spread over fewer than ten atoms.", "run_times": ["r²SCAN and HSE06 on the channel's crystal in our DFT code (8 atoms): 46 s on 16 vCPUs (Intel Xeon).", "melt, quench and vibrations of the glass with PET-MAD, 6 runs (99 atoms): 858 to 1,550 s each on 4 vCPUs (AMD EPYC, Intel Xeon).", "r²SCAN relaxation of the glass in our DFT code, 6 runs (99 atoms): 121 to 575 s each on 16 vCPUs (AMD EPYC, Intel Xeon).", "levels of the glass in our DFT code, once with HSE06 and twice with dielectric-dependent PBE0, 6 runs (99 atoms): 457 to 883 s each on 16 vCPUs (AMD EPYC, Intel Xeon).", "melt and quench of the insulator on the channel with PET-MAD, 10 runs (226 atoms): 659 to 2,168 s each on 16 vCPUs (AMD EPYC, Intel Xeon).", "r²SCAN relaxation of the stack in our DFT code, 10 runs (226 atoms): 254 to 766 s each on 16 vCPUs (AMD EPYC, Intel Xeon)."]}